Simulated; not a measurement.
{"formula": "TiRuRhPt", "space_group": "Pmmm", "property": "relaxed structure and formation energy", "method": {"name": "r²SCAN", "program": "dft", "known_error": "On alloys and other crystals with few anions or none in our tests, it missed measured formation enthalpies by 0.05 eV per atom and volumes by 1.5% on average. Its competing phases and elements may have used any of our builds. Put on one zero, their energies agreed within 0.13 meV per atom in nine of ten, but about one magnetic run in fifty ended in another state."}, "notes": ["A learned potential took the relaxation's first steps, and DFT finished it. No distortion of lower symmetry was looked for, except any that an order of spins or orbitals brings, so the crystal may be unstable against one.", "The values with spin–orbit coupling rest on a further run, with no atom moved. All the others leave it out.", "The hull is built from a list of measured and predicted phases of these elements, in the same method. Most of those were relaxed by a learned potential and then loosely by DFT, which in a few left the potential's cell as it was.", "In our tests the cohesive energies of 22 transition metals missed by 0.4 eV per atom on average, and a compound carries its elements' errors in proportion.", "The states at the Fermi level are averaged over about 0.1 eV.", "Our list of phases has no other structure of this formula, so none was compared."], "structure": {"cell": {"a": 3.813, "b": 3.829, "c": 3.905}, "sites": [["Ti", "1a", 0, 0, 0], ["Ru", "1f", 0.5, 0.5, 0], ["Rh", "1d", 0.5, 0, 0.5], ["Pt", "1g", 0, 0.5, 0.5]], "relaxed_in": "r²SCAN", "before_relaxation": {"source": "a calculated one from the Alexandria database", "space_group": "Pmmm", "cell": {"a": 3.845, "b": 3.87, "c": 3.921}, "sites": [["Ti", "1a", 0, 0, 0], ["Ru", "1f", 0.5, 0.5, 0], ["Rh", "1d", 0.5, 0, 0.5], ["Pt", "1g", 0, 0.5, 0.5]]}}, "values": {"formation_energy_eV_per_atom": -0.66, "energy_above_hull_meV_per_atom": 55, "cohesive_energy_eV_per_atom": 6.18, "band_gap_eV": 0.0, "states_at_fermi_level_per_eV_per_atom": 0.83, "unenhanced_sommerfeld_coefficient_mJ_per_K2_per_mol_of_atoms": 1.95, "density_g_per_cm3": 13.02, "volume_Å3_per_atom": 14.25, "magnetic_order": "none", "formation_energy_with_spin_orbit_eV_per_atom": -0.659, "band_gap_with_spin_orbit_eV": 0.0, "states_at_fermi_level_with_spin_orbit_per_eV_per_atom": 0.83, "dimensions_of_bonding": 3, "is_polar": false, "nearest_neighbours_Å": {"Rh–Pt": 2.7, "Ti–Ru": 2.7}, "neighbours": {"Ti": "4 Ru at 2.70 Å, 4 Rh at 2.73 Å and 4 Pt at 2.73 Å [cuboctahedron]", "Ru": "4 Ti at 2.70 Å, 4 Pt at 2.73 Å and 4 Rh at 2.73 Å [cuboctahedron]", "Rh": "4 Pt at 2.70 Å, 4 Ti at 2.73 Å and 4 Ru at 2.73 Å [cuboctahedron]", "Pt": "4 Rh at 2.70 Å, 4 Ru at 2.73 Å and 4 Ti at 2.73 Å [cuboctahedron]"}, "shortest_distances_of_other_pairs_Å": {"Ti–Ti": 3.81, "Ru–Ru": 3.81, "Rh–Rh": 3.81, "Pt–Pt": 3.81}, "lowest_mixture_of_other_formulas": [{"formula": "Ti2Rh3Pt3", "space_group": "Pmmm", "share_of_atoms": 0.667, "formation_energy_eV_per_atom": -0.861, "structure_is_from": "Alexandria"}, {"formula": "TiRu", "space_group": "Pm-3m", "share_of_atoms": 0.167, "formation_energy_eV_per_atom": -0.839, "structure_is_from": "the Materials Project"}, {"formula": "Ru", "share_of_atoms": 0.167}], "energy_above_that_mixture_meV_per_atom": 55}, "notes_on_the_results": {"notes": ["The formation energy is relative to ω-Ti (lower in r²SCAN than its usual form), hcp Ru, fcc Rh and fcc Pt.", "No lower state came from starting with parallel or opposed spins."]}, "run_times": {"relaxation_and_ground_state": ["The learned potential PET-MAD, first guess at the structure, which DFT may not use (4 atoms): 13 s on 4 vCPUs (AMD EPYC).", "r²SCAN single point, 13 runs: from 6 s (4 atoms, 588 k-points, light settings) to 23 s (8 atoms, 294 k-points, spin-polarised, light settings) on 4 vCPUs (AMD EPYC), summing to 2.6 min.", "r²SCAN relaxation (4 atoms, 640 k-points, 4 steps): 13 s on 4 vCPUs (AMD EPYC).", "r²SCAN relaxation (4 atoms, 3,456 k-points, 3 steps): 11 s on 16 vCPUs (AMD EPYC).", "r²SCAN single point with band energies (4 atoms, 700 k-points, bands at 559 k-points): 16 s on 4 vCPUs (AMD EPYC).", "r²SCAN single point with density of states (4 atoms, 2,662 k-points): 25 s on 4 vCPUs (AMD EPYC).", "r²SCAN+SOC single point with density of states (4 atoms, 2,662 k-points): 28 s on 16 vCPUs (AMD EPYC).", "Together these used 25 vCPU-minutes."]}}